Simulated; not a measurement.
{"series": "Reduction of Sn(IV) with n × fluoride, at a net charge of 0, to Sn(II), with no proton", "what_changes": "the number of ligands, n", "about": "These values are gathered from the members' own records, and the series may have further members that aren't given here. A pair of members is compared in the methods that have both. The methods disagree on it if two put it in opposite orders, each by more than any stated margin, and it's otherwise too close to tell if one is within that margin. Signs are counted likewise. A percentage is null where the mean size is within the margin. Agreement between methods doesn't show that they're right.", "quantities": [{"quantity": "standard potential against the hydrogen electrode, in V, with no outer waters", "methods_and_checks": ["Single points in def2-TZVPD and SMD water, with any CCSD(T) in a local approximation (DLPNO) and near its basis limit, on B3LYP-D4's structures and vibrations of the lowest forms that a learned potential proposed, at 25 °C. Each species' form was chosen by ωB97M-V, allowing for outer waters, and so needn't be its lowest without them, or in another method. Against 76 potentials that were measured, or follow from measured constants, ωB97M-V's values with no outer waters were 0.47 V off on average (83% of their mean size), with a mean error of +0.43. The other methods' average misses were: PBE0-D3(BJ) 0.36, r²SCAN-D4 0.27, LC-ωPBE-D3(BJ) 0.44, CCSD(T) 0.29 (on 12). Between like-charged cases that differ only in the ion or the ligand, the 104 changes were off by 29% of their measured mean size, and 99% of the 83 of 0.2 V or more had the right sign. Within one oxidation state, the 46 changes were off by 18% of their measured mean size, and 100% of the 35 of 0.2 V or more had the right sign. The check of ωB97M-V, whose marks were 0.3 V, 50% and 85%, was missed."], "members": [{"member": "n = 1", "note": "[SnF(OH)₃(H₂O)₂] + 2 e⁻ ⇌ [SnF(OH)₃]²⁻ + 2 H₂O.", "ωB97M-V": -0.49, "PBE0-D3(BJ)": -0.59, "r²SCAN-D4": -0.66, "LC-ωPBE-D3(BJ)": -0.73, "CCSD(T)": -0.67}, {"member": "n = 2", "note": "[SnF₂(OH)₂(H₂O)₂] + 2 e⁻ ⇌ [SnF₂(OH)₂]²⁻ + 2 H₂O.", "ωB97M-V": -0.33, "PBE0-D3(BJ)": -0.44, "r²SCAN-D4": -0.52, "LC-ωPBE-D3(BJ)": -0.57, "CCSD(T)": -0.54}, {"member": "n = 3", "note": "[SnF₃(OH)(H₂O)₂] + 2 e⁻ ⇌ [SnF₃(OH)]²⁻ + 2 H₂O.", "ωB97M-V": -0.2, "PBE0-D3(BJ)": -0.3, "r²SCAN-D4": -0.4, "LC-ωPBE-D3(BJ)": -0.44, "CCSD(T)": -0.42}, {"member": "n = 4", "note": "[SnF₄(H₂O)₂] + 2 e⁻ ⇌ [SnF₄]²⁻ + 2 H₂O.", "ωB97M-V": -0.09, "PBE0-D3(BJ)": -0.19, "r²SCAN-D4": -0.3, "LC-ωPBE-D3(BJ)": -0.32, "CCSD(T)": -0.32}], "agreement": {"margin": 0.05, "all methods": {"on_each_member's_sign": {"agree": 4, "disagree": 0}, "on_each_pair's_order": {"agree": 6, "disagree": 0}}, "PBE0-D3(BJ) against ωB97M-V": {"on_each_member's_sign": {"agree": 4, "disagree": 0}, "on_each_pair's_order": {"agree": 6, "disagree": 0}, "mean_difference": -0.102, "mean_absolute_difference_as_percent_of_the_mean_size": 36.9, "mean_absolute_difference_in_changes_between_members_as_percent_of_their_mean_size": 2.3}, "r²SCAN-D4 against ωB97M-V": {"on_each_member's_sign": {"agree": 4, "disagree": 0}, "on_each_pair's_order": {"agree": 6, "disagree": 0}, "mean_difference": -0.193, "mean_absolute_difference_as_percent_of_the_mean_size": 69.4, "mean_absolute_difference_in_changes_between_members_as_percent_of_their_mean_size": 9.8}, "LC-ωPBE-D3(BJ) against ωB97M-V": {"on_each_member's_sign": {"agree": 4, "disagree": 0}, "on_each_pair's_order": {"agree": 6, "disagree": 0}, "mean_difference": -0.237, "mean_absolute_difference_as_percent_of_the_mean_size": 85.6, "mean_absolute_difference_in_changes_between_members_as_percent_of_their_mean_size": 2.3}, "CCSD(T) against ωB97M-V": {"on_each_member's_sign": {"agree": 4, "disagree": 0}, "on_each_pair's_order": {"agree": 6, "disagree": 0}, "mean_difference": -0.21, "mean_absolute_difference_as_percent_of_the_mean_size": 75.7, "mean_absolute_difference_in_changes_between_members_as_percent_of_their_mean_size": 12.0}}}, {"quantity": "standard potential against the hydrogen electrode, in V, with 12 outer waters", "methods_and_checks": ["Single points in def2-TZVPD and SMD water, with any CCSD(T) in a local approximation (DLPNO) and near its basis limit, on B3LYP-D4's structures and vibrations of the lowest forms that a learned potential proposed, at 25 °C. Any CCSD(T) has ωB97M-V's outer waters. All methods share their arrangements, which scatter by about 6 kJ/mol a solute, so small differences between members may be chance. Against 76 potentials that were measured, or follow from measured constants, ωB97M-V's values with 12 outer waters were 0.20 V off on average (34% of their mean size), with a mean error of +0.12. The other methods' average misses were: PBE0-D3(BJ) 0.19, r²SCAN-D4 0.31, CCSD(T) 0.08 (on 12). Between like-charged cases that differ only in the ion or the ligand, the 104 changes were off by 35% of their measured mean size, and 96% of the 83 of 0.2 V or more had the right sign. Within one oxidation state, the 46 changes were off by 14% of their measured mean size, and 100% of the 35 of 0.2 V or more had the right sign. The check of ωB97M-V, whose marks were 0.3 V, 50% and 85%, was passed."], "members": [{"member": "n = 2", "note": "[SnF₂(OH)₂(H₂O)₂] + 2 e⁻ ⇌ [SnF₂(OH)₂]²⁻ + 2 H₂O.", "ωB97M-V": -0.38, "PBE0-D3(BJ)": -0.24, "r²SCAN-D4": -0.36, "CCSD(T)": -0.49}, {"member": "n = 3", "note": "[SnF₃(OH)(H₂O)₂] + 2 e⁻ ⇌ [SnF₃(OH)]²⁻ + 2 H₂O.", "ωB97M-V": -0.27, "PBE0-D3(BJ)": -0.13, "r²SCAN-D4": -0.24, "CCSD(T)": -0.39}, {"member": "n = 4", "note": "[SnF₄(H₂O)₂] + 2 e⁻ ⇌ [SnF₄]²⁻ + 2 H₂O.", "ωB97M-V": -0.14, "PBE0-D3(BJ)": -0.07, "r²SCAN-D4": -0.17, "CCSD(T)": -0.27}], "agreement": {"margin": 0.05, "all methods": {"on_each_member's_sign": {"agree": 3, "disagree": 0}, "on_each_pair's_order": {"agree": 3, "disagree": 0}}, "PBE0-D3(BJ) against ωB97M-V": {"on_each_member's_sign": {"agree": 3, "disagree": 0}, "on_each_pair's_order": {"agree": 3, "disagree": 0}, "mean_difference": 0.117, "mean_absolute_difference_as_percent_of_the_mean_size": 44.3, "mean_absolute_difference_in_changes_between_members_as_percent_of_their_mean_size": 29.2}, "r²SCAN-D4 against ωB97M-V": {"on_each_member's_sign": {"agree": 3, "disagree": 0}, "on_each_pair's_order": {"agree": 3, "disagree": 0}, "mean_difference": 0.00667, "mean_absolute_difference_as_percent_of_the_mean_size": 10.1, "mean_absolute_difference_in_changes_between_members_as_percent_of_their_mean_size": 25.0}, "CCSD(T) against ωB97M-V": {"on_each_member's_sign": {"agree": 3, "disagree": 0}, "on_each_pair's_order": {"agree": 3, "disagree": 0}, "mean_difference": -0.12, "mean_absolute_difference_as_percent_of_the_mean_size": 45.6, "mean_absolute_difference_in_changes_between_members_as_percent_of_their_mean_size": 8.3}}}]}